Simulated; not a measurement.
{"formula": "C16H30Al2N2O2", "space_group": "P-1", "property": "band gap", "method": {"name": "HSE06, without phonons or spin–orbit coupling, but for the values that name the coupling", "program": "dft", "known_error": ""}, "notes": ["Coordinates of k are in the reciprocal axes of the conventional cell."], "values": {"band_gap_eV": 3.61, "gap_type": "indirect", "valence_top_at": "zone-boundary point k = (0, 0.5, 0)", "conduction_bottom_at": "zone-boundary point k = (0.5, 0, 0)", "least_direct_gap_eV": 3.66, "least_direct_gap_at": "zone-boundary point k = (0.5, 0, 0)", "band_gap_with_spin_orbit_eV": 3.61}, "structure": {"cell": {"a": 5.637, "b": 8.348, "c": 10.632, "alpha": 67.82, "beta": 80.47, "gamma": 72.55}, "sites": [["N", "2i", 0.128, 0.4364, 0.1698], ["H", "2i", -0.0118, 0.1151, 0.2451], ["H", "2i", 0.09, 0.1664, 0.6599], ["H", "2i", 0.1631, 0.6163, 0.9], ["H", "2i", 0.1682, 0.3725, 0.6007], ["H", "2i", 0.1693, 0.9065, 0.9766], ["H", "2i", 0.1344, 0.6828, 0.5829], ["H", "2i", 0.1947, 0.392, 0.9235], ["H", "2i", 0.1838, 0.1438, 0.0961], ["H", "2i", 0.2176, 0.8907, 0.5075], ["H", "2i", 0.281, 0.2059, 0.754], ["H", "2i", 0.3053, -0.0082, 0.2526], ["H", "2i", 0.3652, 0.7068, 0.4501], ["H", "2i", 0.4219, 0.7233, 0.974], ["H", "2i", 0.4327, 0.8576, 0.0651], ["H", "2i", 0.4817, 0.9292, 0.6349], ["Al", "2i", 0.1786, 0.6327, 0.206], ["C", "2i", 0.0591, 0.5154, 0.9272], ["C", "2i", 0.1177, 0.269, 0.6925], ["C", "2i", 0.1782, 0.121, 0.2043], ["C", "2i", 0.2447, 0.2667, 0.2296], ["C", "2i", 0.3096, 0.7959, 0.0396], ["C", "2i", 0.2878, 0.7456, 0.5389], ["C", "2i", 0.4318, 0.2128, 0.3225], ["C", "2i", 0.485, 0.6739, 0.6384], ["O", "2i", 0.4305, 0.4989, 0.3171]], "relaxed_in": "r²SCAN+rVV10", "starting_structure": "a measured one from the Crystallography Open Database"}, "ground_state": {"method": "r²SCAN+rVV10", "program": "dft", "energy_above_hull_meV_per_atom": 193, "band_gap_eV": 2.8, "magnetic_order": "none"}, "notes_on_the_results": {"notes": ["Spin–orbit coupling doesn't change the gap in r²SCAN on this structure, and so is taken not to change HSE06's.", "The remaining notes are on the crystal's structure and ground state.", "Its volume ends 7% smaller than in the measured structure from which it began. The calculation leaves out thermal and zero-point expansion."]}, "run_times": {"this_property": ["HSE06 single point with band energies (52 atoms, 24 k-points, bands at 5 k-points): 22 s on 32 vCPUs (AMD EPYC).", "r²SCAN single point, 2 runs (52 atoms): 8 s (24 k-points) and 15 s (112 k-points) on 16 vCPUs (AMD EPYC).", "r²SCAN single point with band energies, 3 runs (52 atoms, 24 k-points): from 12 s (bands at 45 k-points) to 18 s (bands at 114 k-points) on 16 vCPUs (AMD EPYC), summing to 43 s.", "r²SCAN+SOC single point with band energies (52 atoms, 24 k-points, with a search for the band edges over many further k-points): 26 s on 16 vCPUs (AMD EPYC).", "Together these used 36 vCPU-minutes.", "Of these, the runs added for a study of the band edges with spin–orbit coupling (methods run: r²SCAN, r²SCAN+SOC) used 25 vCPU-minutes.", "A calculation may also rest on runs that weren't added for it."]}}